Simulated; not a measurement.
{"what": "the O 1s and Hf 4f XPS lines at a defect", "defect": "a vacancy of O", "passivant": "H", "place": "1.2 Å into the amorphous HfO₂ from interface 1, amorphous HfO₂ under amorphous SiO₂", "stack": "amorphous HfO₂ on amorphous SiO₂", "series": ["XPS lines: the passivants of one O vacancy (at O222, a vacancy of O) in a stack of amorphous HfO₂ on amorphous SiO₂, by the passivant"], "model": "The clean cell has 225 atoms and is 11.0 × 11.0 Å in the plane. It repeats 12 Å of amorphous HfO₂ and 12 Å of amorphous SiO₂, with no vacuum. The periodic stack has 12 Å of amorphous HfO₂ and 12 Å of amorphous SiO₂, with two abrupt interfaces and no hydrogen. Both glasses were melted and quenched together, with walls to keep their cations from mixing, on the learned potential NEP89, and then annealed on the learned potential PET-MAD, while a restraint kept the layers from polarising along the normal. This one was chosen from 12 that r²SCAN relaxed, by their energies, gaps, built-in fields and odd coordinations. r²SCAN aged it by keeping whichever of 441 local disturbances lowered it, and relaxed its atoms and its period at a fixed area. It is one model of many possible local structures.", "method": "XPS binding energies by ΔSCF in VASP 6.6.1, with plane waves to 420 eV and PAW potentials, in the screened hybrid HSE06, the meta-GGA r²SCAN and the GGA PBEsol, each self-consistent. A binding energy is the total energy with one core electron taken from one atom, less the ground state's, with the atoms held. The valence electrons relax about the hole. The hole is spherical and has no spin, and the other core electrons are frozen, so there are no multiplets, spin–orbit splittings, satellites or widths. The structures were relaxed beforehand in our DFT code's HSE06. The runs have the one k-point (¼, ¼, ¼). The electron leaves the cell, and the hole's periodic images are removed by this study's own solution of Komsa and Pasquarello's model, with the layers' calculated optical permittivities. That leaves a lone hole at its nearest interface, with the thick layer on each side going on for ever, and with any layer of under 8.5 Å between them as it is. No layer has free carriers. The defect has the lowest form that a search found near its site, from starts that were built by rule or proposed by learned potentials. It's named as it was built, and its bonds show what it became. Only a few of the added and near atoms have a hole. Most near ones were picked for a bond to an added atom or for the largest change of their potential in our DFT code, so they aren't typical. Each charge has the spin that a search for lower electronic states found in our DFT code, and keeps it with the hole. Of the charges that stayed at the defect, those given are up to three that HSE06 has lowest as the Fermi level crosses the gap of amorphous HfO₂, with the one at its top, and the neutral one of a bare O vacancy. None under −4 was tried, and those over +4 only for some impurities and added protons. The defect's own images are removed by that model too, with static permittivities, and its cell is lined up with the clean stack at the far atoms. The PAW files are H, Hf_sv_GW, O and Si_GW. VASP's warning from BRMIX comes once, as a charged cell's run starts from neutral atoms' densities, and is harmless there. Where mixing didn't settle, a run went on by direct minimisation, and any error from FEXCP is that first try's.", "known_errors": "Against measurements, this study's HSE06 values (r²SCAN's at metals) were off on average by 0.32 eV (28.4%) in 55 shifts of atoms at interfaces or defects (with the right sign in 50 of the 51 of 0.3 eV or more), 0.33 eV (12.1%) in 16 shifts between layers (with the right sign in 16 of the 16 of 0.3 eV or more) and 0.42 eV (42% of a typical shift of 1 eV) in 38 lines counted from another element's or from a metal's Fermi level. Our marks are 25% with nine right signs in ten for each of the first two groups, and 0.5 eV for the third. By those, the first misses. Without GeO₂'s values, whose miss led us to change Ge's PAW file, the first group was 0.29 eV (26.6%) off, and the first misses. 49 more measured values have no calculated one. A measured peak's assignment to a bonding is itself often inferred, and some were measured on another shell, as Ga's and Ge's 3d. Of the shifts in the first two groups, O's 12 were 0.50 eV (32.1%) off. As a test of the frozen core, HSE06's shifts between gas molecules were set against all-electron ΔSCF in PySCF: O 1s was, on average over 15 shifts, 0.02 eV (1%) off; Hf 4f was, on average over 3 shifts, 0.29 eV (21%) too large. In r²SCAN, a cell of twice the area moved six shifts in three clean stacks by up to 0.04 eV (4% of a shift of 1 eV), and a 4 × 4 mesh of k-points by up to 0.01. A shift between two layers includes this model's interface dipole. Its error can only be judged from the band offsets, which have the functional's own error too. In our DFT code's HSE06 its barrier for holes from amorphous HfO₂ into amorphous SiO₂, as a mean over its interfaces, is 0.37 eV (36%) under the median of 2 laboratories' measurements. Over this study's defects the size checks average 0.02, 0.03 and 0.07 eV at charges 0, ±1 and ±2 (about 9, 3 and 6% of the initial-state changes), though far-reaching forms have none. At ±3 and ±4, where few have one, the correction for the defect's images averages 0.4 eV (25%). No higher charge has one, so those are the least sure. ", "notes": ["With the defect in charge +3, the passivant has left the vacancy's neighbours, and bonds only to O50; the vacancy has moved or spread from the site that is named; H226 lies 2.1 Å from the site of O222, on which it was put; 14 bonds beyond the defect's own atoms have formed or broken, so the changes include a rearrangement of the stack."], "conventions": "A shift is positive where the binding energy is higher, and counts from a layer's mean line in the clean stack: O 1s and Hf 4f from that of the amorphous HfO₂. A mean line is that of the layer's regular inner atoms, with their mean initial state and the mean screening of up to three of them. A shift's initial-state part is that of the core's Kohn–Sham level in the ground state, and its final-state part is the rest, which comes from how the hole is screened. Each binding energy is calculated as a difference from the same line in a gas, and put on an absolute scale by the measured O 1s at 539.9 eV in H₂O (as given in Huang, J. Chem. Theory Comput., 20, 7990, 2024). A shift uses no measured value. The valence edge of amorphous HfO₂ is its bulk's, at the layer's middle in the clean stack, in each functional's own bands, and a crystal's includes spin–orbit coupling. Its distance from this cell's last filled level is our DFT code's, with r²SCAN's for PBEsol. A measurement from the Fermi level is higher by that level's height over the edge. An IAO charge is an atom's charge in our DFT code's intrinsic atomic orbitals, in HSE06, without the hole. Atoms keep their numbers in the clean stack. A depth counts from the plane that divides two layers, which an interface's own atoms can lie on either side of. Interface 1 is amorphous HfO₂ under amorphous SiO₂. Interface 2 is amorphous HfO₂ over amorphous SiO₂. Added atoms follow the last. A change is an atom's binding energy with the defect, less its own in the clean stack. Places in Å count from the defect's centre, with z across the layers.", "mean_lines_of_the_clean_stack": [{"line": "Hf 4f", "layer": "amorphous HfO₂", "inner_atoms": 22, "of_which_a_hole_counts_in_the_mean": 3, "shift_eV": "the zero", "Hf 4f binding energy from the valence edge of amorphous HfO₂, less that of gaseous HfF₄ from the vacuum, eV": {"HSE06": -11.5, "r²SCAN": -10.71, "PBEsol": -10.43}, "standard_deviation_of_their_initial_state_shifts_in_PBEsol_eV": 0.26, "slope_of_the_layer's_initial_state_shifts_along_z_in_PBEsol_eV_per_nm": -0.24, "part of the line that is screening by the other layers, in the continuum model, eV": 0.05}, {"line": "O 1s", "layer": "amorphous HfO₂", "inner_atoms": 38, "of_which_a_hole_counts_in_the_mean": 3, "shift_eV": "the zero", "O 1s binding energy from the valence edge of amorphous HfO₂, eV": {"HSE06": 527.54, "r²SCAN": 528.27, "PBEsol": 528.68}, "standard_deviation_of_their_initial_state_shifts_in_PBEsol_eV": 0.28, "slope_of_the_layer's_initial_state_shifts_along_z_in_PBEsol_eV_per_nm": -0.24, "part of the line that is screening by the other layers, in the continuum model, eV": 0.06}, {"line": "O 1s", "layer": "amorphous SiO₂", "inner_atoms": 34, "of_which_a_hole_counts_in_the_mean": 3, "shift_eV": {"HSE06": 1.75, "r²SCAN": 1.81, "PBEsol": 1.71}, "O 1s binding energy from the valence edge of amorphous HfO₂, eV": {"HSE06": 529.28, "r²SCAN": 530.08, "PBEsol": 530.39}, "standard_deviation_of_their_initial_state_shifts_in_PBEsol_eV": 0.18, "slope_of_the_layer's_initial_state_shifts_along_z_in_PBEsol_eV_per_nm": -0.17, "part of the line that is screening by the other layers, in the continuum model, eV": -0.1}], "the_same_atoms_in_the_clean_stack": [{"atom": "O50", "place": "2.3 Å into the amorphous HfO₂ from interface 1", "bonds_angstrom": {"Hf34": 2.017, "Hf40": 2.067, "Hf20": 2.304}, "bond_angles_degrees": [102, 107, 143], "iao_charge": -0.78, "O 1s shift, eV": {"HSE06": 0.11, "r²SCAN": 0.11, "PBEsol": 0.1}, "parts_of_PBEsol's_shift_eV": {"initial_state": 0.13, "final_state": -0.03}}, {"atom": "Hf24", "place": "0.8 Å into the amorphous HfO₂ from interface 1", "bonds_angstrom": {"O72": 1.958, "O222": 2.018, "O162": 2.071, "O191": 2.108, "O80": 2.11, "O195": 2.292}, "iao_charge": 1.61, "Hf 4f shift, eV": {"HSE06": -0.02, "r²SCAN": -0.01, "PBEsol": -0.01}, "parts_of_PBEsol's_shift_eV": {"initial_state": -0.21, "final_state": 0.2}}, {"atom": "O191", "place": "1.0 Å into the amorphous HfO₂ from interface 1", "bonds_angstrom": {"Si153": 1.613, "Hf24": 2.108, "Hf6": 2.335}, "bond_angles_degrees": [99, 119, 136], "iao_charge": -0.87, "O 1s shift, eV": {"HSE06": 0.86, "r²SCAN": 0.88, "PBEsol": 0.8}, "parts_of_PBEsol's_shift_eV": {"initial_state": 0.17, "final_state": 0.63}}], "with_the_defect": [{"charge": "+3", "net_spin_moment_mu_B": 0, "Fermi levels at which our DFT code's HSE06 has it lowest of the charges that stayed at the defect, in eV over the valence edge of amorphous HfO₂ where that layer comes nearest, in a gap of 5.55 eV": [0.0, 3.05], "place": "0.9 Å into the amorphous HfO₂ from interface 1", "new_bonds_angstrom": {"Hf6–O79": 2.18, "Hf14–O171": 2.41, "Hf20–O80": 2.15, "Hf35–O120": 2.41, "Hf39–O105": 2.57, "Hf40–O209": 2.08, "O50–H226": 0.97}, "broken_bonds_angstrom": {"Hf1–O79": 3.16, "Hf3–O114": 3.03, "Hf6–O80": 3.67, "Hf9–O204": 2.96, "Hf11–O69": 2.96, "Hf17–O78": 3.39, "Hf28–O89": 3.04, "Hf35–O43": 3.11}, "atoms_with_a_hole": [{"atom": "O50", "which": "bonded to the added H", "place": "1.8 Å into the amorphous HfO₂ from interface 1", "bonds_angstrom": {"H226": 0.967, "Hf34": 2.214, "Hf20": 2.348, "Hf40": 2.825}, "iao_charge": -0.83, "O 1s shift, eV": {"HSE06": 2.44, "r²SCAN": 2.43, "PBEsol": 2.17}, "parts_of_PBEsol's_shift_eV": {"initial_state": 1.43, "final_state": 0.74}, "change_eV": {"HSE06": 2.34, "r²SCAN": 2.32, "PBEsol": 2.07}, "parts_of_PBEsol's_change_eV": {"initial_state": 1.3, "final_state": 0.77}}, {"atom": "Hf24", "which": "4.0 Å from the defect's centre", "place": "0.7 Å into the amorphous HfO₂ from interface 1", "bonds_angstrom": {"O72": 1.926, "O80": 1.989, "O191": 2.011, "O162": 2.033, "O195": 2.363}, "iao_charge": 1.67, "Hf 4f shift, eV": {"HSE06": 1.06, "r²SCAN": 1.01, "PBEsol": 0.94}, "parts_of_PBEsol's_shift_eV": {"initial_state": 0.73, "final_state": 0.21}, "change_eV": {"HSE06": 1.08, "r²SCAN": 1.02, "PBEsol": 0.95}, "parts_of_PBEsol's_change_eV": {"initial_state": 0.94, "final_state": 0.01}}, {"atom": "O191", "which": "5.2 Å from the defect's centre", "place": "1.1 Å into the amorphous HfO₂ from interface 1", "bonds_angstrom": {"Si153": 1.662, "Hf24": 2.011, "Hf6": 2.357}, "bond_angles_degrees": [111, 112, 131], "iao_charge": -0.82, "O 1s shift, eV": {"HSE06": 2.15, "r²SCAN": 2.14, "PBEsol": 1.96}, "parts_of_PBEsol's_shift_eV": {"initial_state": 1.42, "final_state": 0.54}, "change_eV": {"HSE06": 1.3, "r²SCAN": 1.26, "PBEsol": 1.15}, "parts_of_PBEsol's_change_eV": {"initial_state": 1.25, "final_state": -0.1}}], "near_atoms_angstrom": {"H226": [0.0, 0.0, 0.0], "O50": [-0.43, -0.06, -0.86], "O46": [-1.22, 0.43, 1.92], "Hf34": [0.26, 1.69, -2.04], "Hf20": [0.6, -1.71, -2.17], "O180": [0.46, 2.79, -0.09], "Hf40": [-2.76, 0.13, 0.73], "O91": [2.39, -1.05, -1.23], "O80": [-0.97, -2.9, -1.3], "Si125": [-0.32, 0.51, 3.28], "O69": [1.17, 0.13, -3.12], "O193": [2.28, 2.03, -1.58], "O114": [-3.18, -1.44, -0.49], "O98": [-1.46, 2.83, -1.59], "O49": [0.36, -0.95, 3.42], "O95": [0.74, 1.75, 3.21], "O198": [-3.59, 0.96, -1.03], "Hf24": [-0.31, -3.97, 0.25], "O191": [-0.72, 5.1, -0.11]}, "PBEsol's initial-state changes of the near atoms' lines, with no hole, eV": {"O50 1s": 1.3, "O46 1s": 0.81, "Hf34 4f": 0.68, "Hf20 4f": 0.36, "O180 1s": 0.49, "Hf40 4f": 0.54, "O91 1s": 0.3, "O80 1s": 0.9, "Si125 2p": 0.57, "O69 1s": 0.15, "O193 1s": 0.37, "O114 1s": -0.04, "O98 1s": 0.46, "O49 1s": 0.54, "O95 1s": 0.6, "O198 1s": 0.53}}, {"charge": "+1", "net_spin_moment_mu_B": 0, "place": "1.2 Å into the amorphous HfO₂ from interface 1", "new_bonds_angstrom": {"Hf20–H226": 2.23, "Hf24–H226": 2.02, "Hf40–H226": 2.17}, "atoms_with_a_hole": [{"atom": "O50", "which": "2.2 Å from the defect's centre", "place": "2.2 Å into the amorphous HfO₂ from interface 1", "bonds_angstrom": {"Hf40": 2.06, "Hf34": 2.072, "Hf20": 2.224}, "bond_angles_degrees": [102, 119, 138], "iao_charge": -0.79, "O 1s shift, eV": {"HSE06": 0.49, "r²SCAN": 0.48, "PBEsol": 0.42}, "parts_of_PBEsol's_shift_eV": {"initial_state": 0.5, "final_state": -0.08}, "change_eV": {"HSE06": 0.38, "r²SCAN": 0.36, "PBEsol": 0.32}, "parts_of_PBEsol's_change_eV": {"initial_state": 0.36, "final_state": -0.04}}, {"atom": "Hf24", "which": "bonded to the added H", "place": "0.8 Å into the amorphous HfO₂ from interface 1", "bonds_angstrom": {"O72": 1.945, "H226": 2.021, "O162": 2.057, "O191": 2.064, "O80": 2.081, "O195": 2.204}, "iao_charge": 1.56, "Hf 4f shift, eV": {"HSE06": 0.32, "r²SCAN": 0.32, "PBEsol": 0.29}, "parts_of_PBEsol's_shift_eV": {"initial_state": 0.18, "final_state": 0.11}, "change_eV": {"HSE06": 0.35, "r²SCAN": 0.33, "PBEsol": 0.3}, "parts_of_PBEsol's_change_eV": {"initial_state": 0.39, "final_state": -0.09}}, {"atom": "O191", "which": "4.0 Å from the defect's centre", "place": "0.9 Å into the amorphous HfO₂ from interface 1", "bonds_angstrom": {"Si153": 1.624, "Hf24": 2.064, "Hf6": 2.342}, "bond_angles_degrees": [99, 118, 137], "iao_charge": -0.84, "O 1s shift, eV": {"HSE06": 1.23, "r²SCAN": 1.25, "PBEsol": 1.15}, "parts_of_PBEsol's_shift_eV": {"initial_state": 0.57, "final_state": 0.58}, "change_eV": {"HSE06": 0.38, "r²SCAN": 0.36, "PBEsol": 0.34}, "parts_of_PBEsol's_change_eV": {"initial_state": 0.4, "final_state": -0.06}}], "near_atoms_angstrom": {"H226": [0.0, 0.0, 0.0], "Hf24": [0.27, -1.96, 0.39], "Hf40": [-1.43, 1.56, 0.47], "Hf20": [1.22, 0.41, -1.82], "O50": [-0.02, 2.04, -0.95], "O195": [1.95, -1.32, -0.88], "O162": [-1.51, -1.59, 1.35], "O114": [-2.5, 0.01, -0.69], "O80": [-0.61, -2.29, -1.47], "O46": [-0.45, 2.29, 2.01], "O109": [-0.51, 0.11, -3.04], "O72": [1.49, -2.0, 1.9], "O91": [2.96, 1.03, -0.83], "Hf3": [-2.09, -1.34, -2.51], "O207": [-2.93, 0.83, 1.98], "Hf36": [-3.65, -0.93, 0.9], "O49": [1.13, 1.03, 3.61], "O191": [-0.05, -4.0, 0.28]}, "PBEsol's initial-state changes of the near atoms' lines, with no hole, eV": {"Hf24 4f": 0.39, "Hf40 4f": 0.43, "Hf20 4f": 0.23, "O50 1s": 0.36, "O195 1s": 0.31, "O162 1s": 0.39, "O114 1s": 0.28, "O80 1s": 0.22, "O46 1s": 0.27, "O109 1s": 0.19, "O72 1s": 0.35, "O91 1s": 0.14, "Hf3 4f": 0.12, "O207 1s": 0.29, "Hf36 4f": 0.19, "O49 1s": 0.15}}, {"charge": "−1", "net_spin_moment_mu_B": 0, "place": "1.5 Å into the amorphous HfO₂ from interface 1", "new_bonds_angstrom": {"Hf20–H226": 2.07, "Hf24–O207": 2.16, "Hf24–H226": 2.04, "Hf40–H226": 2.24}, "broken_bonds_angstrom": {"Hf24–O195": 3.22, "Si136–O207": 3.43}, "atoms_with_a_hole": [{"atom": "O50", "which": "2.3 Å from the defect's centre", "place": "2.3 Å into the amorphous HfO₂ from interface 1", "bonds_angstrom": {"Hf40": 2.006, "Hf34": 2.041, "Hf20": 2.217}, "bond_angles_degrees": [108, 117, 134], "iao_charge": -0.77, "O 1s shift, eV": {"HSE06": 0.37, "r²SCAN": 0.37, "PBEsol": 0.34}, "parts_of_PBEsol's_shift_eV": {"initial_state": 0.32, "final_state": 0.02}, "change_eV": {"HSE06": 0.26, "r²SCAN": 0.25, "PBEsol": 0.24}, "parts_of_PBEsol's_change_eV": {"initial_state": 0.19, "final_state": 0.05}}, {"atom": "Hf24", "which": "bonded to the added H", "place": "0.6 Å into the amorphous HfO₂ from interface 1", "bonds_angstrom": {"O72": 1.952, "O162": 2.008, "H226": 2.043, "O80": 2.063, "O207": 2.157, "O191": 2.164}, "iao_charge": 1.56, "Hf 4f shift, eV": {"HSE06": -0.23, "r²SCAN": -0.22, "PBEsol": -0.2}, "parts_of_PBEsol's_shift_eV": {"initial_state": -0.3, "final_state": 0.1}, "change_eV": {"HSE06": -0.21, "r²SCAN": -0.21, "PBEsol": -0.19}, "parts_of_PBEsol's_change_eV": {"initial_state": -0.09, "final_state": -0.1}}, {"atom": "O191", "which": "3.9 Å from the defect's centre", "place": "1.0 Å into the amorphous HfO₂ from interface 1", "bonds_angstrom": {"Si153": 1.614, "Hf24": 2.164, "Hf6": 2.218}, "bond_angles_degrees": [107, 121, 132], "iao_charge": -0.85, "O 1s shift, eV": {"HSE06": 0.65, "r²SCAN": 0.67, "PBEsol": 0.64}, "parts_of_PBEsol's_shift_eV": {"initial_state": -0.01, "final_state": 0.65}, "change_eV": {"HSE06": -0.21, "r²SCAN": -0.21, "PBEsol": -0.17}, "parts_of_PBEsol's_change_eV": {"initial_state": -0.18, "final_state": 0.01}}], "near_atoms_angstrom": {"H226": [0.0, 0.0, 0.0], "Hf24": [-0.56, -1.76, 0.87], "Hf20": [1.13, 0.47, -1.67], "Hf40": [-1.48, 1.59, 0.54], "O50": [-0.08, 2.11, -0.8], "O207": [-1.77, -0.11, 1.56], "O195": [2.04, -1.19, -0.95], "O80": [-0.91, -2.11, -1.13], "O114": [-2.71, 0.15, -0.71], "O72": [1.02, -1.82, 2.02], "O109": [-0.72, 0.2, -2.87], "O91": [2.79, 1.16, -0.6], "O46": [-0.85, 2.55, 2.18], "Hf3": [-2.36, -1.18, -2.28], "O162": [-2.22, -2.53, 1.69], "O106": [1.75, -0.58, -3.37], "O191": [-0.3, -3.87, 0.48]}, "PBEsol's initial-state changes of the near atoms' lines, with no hole, eV": {"Hf24 4f": -0.09, "Hf20 4f": -0.26, "Hf40 4f": -0.4, "O50 1s": 0.19, "O207 1s": -0.46, "O195 1s": -0.42, "O80 1s": 0.0, "O114 1s": -0.47, "O72 1s": -0.01, "O109 1s": -0.11, "O91 1s": -0.27, "O46 1s": -0.08, "Hf3 4f": -0.26, "O162 1s": -0.63, "O106 1s": -0.15, "O191 1s": -0.18}}], "agreement_of_the_functionals_on_the_changes": {"margin": 0.1, "all methods": {"on_each_atom's_sign": {"agree": 9, "disagree": 0}, "on_each_pair's_order": {"agree": 29, "disagree": 0, "too_close_to_tell": 7}}, "r²SCAN against HSE06": {"on_each_atom's_sign": {"agree": 9, "disagree": 0}, "on_each_pair's_order": {"agree": 31, "disagree": 0, "too_close_to_tell": 5}, "mean_difference": -0.0211, "mean_absolute_difference_as_percent_of_the_mean_size": 2.9, "mean_absolute_difference_in_changes_between_atoms_as_percent_of_their_mean_size": 2.3}, "PBEsol against HSE06": {"on_each_atom's_sign": {"agree": 9, "disagree": 0}, "on_each_pair's_order": {"agree": 29, "disagree": 0, "too_close_to_tell": 7}, "mean_difference": -0.0733, "mean_absolute_difference_as_percent_of_the_mean_size": 12.0, "mean_absolute_difference_in_changes_between_atoms_as_percent_of_their_mean_size": 12.1}}, "median minutes for one hole on 32 CPUs, with each functional starting from the last one's orbitals": {"PBEsol": 5.0, "r²SCAN": 5.2, "HSE06": 26.2}, "run_times": ["single points of the ground state in VASP, in PBEsol, then r²SCAN, then HSE06, 4 runs (225 atoms): 2,423 to 3,478 s each on 32 vCPUs (AMD EPYC, Intel Xeon).", "single points with a core hole in VASP, in PBEsol, then r²SCAN, then HSE06, 21 runs (225 atoms): 1,571 to 5,924 s each on 32 vCPUs (AMD EPYC, Intel Xeon)."]}